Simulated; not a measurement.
{"formula": "Ba3Pd4Al7", "space_group": "C2/m", "property": "electric field gradients and quadrupole couplings", "method": {"name": "r²SCAN", "program": "our DFT code", "known_error": "In our tests on 74 crystals, 83 quadrupole couplings of various elements lay typically 10% from the measured ones, and within 25% four times in five, though small ones can be far off."}, "notes": ["The gradients are for atoms at rest. Vzz is the tensor's principal value of largest size. A coupling is the size of eQVzz/h, for the isotope's tabulated quadrupole moment Q (Stone, IAEA, INDC(NDS)-0833, 2021). A site's number counts its element's sites in the structure's order."], "caution": "Some of these results are doubtful; see the notes after them.", "structure": {"cell": {"a": 16.859, "b": 4.387, "c": 11.257, "beta": 129.54}, "sites": [["Ba", "2a", 0, 0, 0], ["Ba", "4i", 0.2817, 0, 0.292], ["Pd", "4i", 0.1091, 0, 0.815], ["Pd", "4i", 0.3183, 0, 0.6018], ["Al", "2c", 0, 0, 0.5], ["Al", "4i", 0.1115, 0, 0.3999], ["Al", "4i", 0.3099, 0, 1.0144], ["Al", "4i", 0.5062, 0, 0.706]], "relaxed_in": "r²SCAN", "starting_structure": "a guess, made by putting other elements into a known structure and scaling its cell"}, "values": {"sites": {"Ba1": {"Vzz_1e21_V_per_m2": -15.8, "asymmetry": 0.68, "isotope": "137Ba", "quadrupole_coupling_size_MHz": 90.4, "highest_NQR_line_MHz": 48.5}, "Ba2": {"Vzz_1e21_V_per_m2": 15.1, "asymmetry": 0.53, "isotope": "137Ba", "quadrupole_coupling_size_MHz": 86.4, "highest_NQR_line_MHz": 45.2}, "Pd1": {"Vzz_1e21_V_per_m2": 4.92, "asymmetry": 0.66, "isotope": "105Pd", "quadrupole_coupling_size_MHz": 78.5, "highest_NQR_line_MHz": 22.0}, "Pd2": {"Vzz_1e21_V_per_m2": 10.6, "asymmetry": 0.29, "isotope": "105Pd", "quadrupole_coupling_size_MHz": 169, "highest_NQR_line_MHz": 49.9}, "Al1": {"Vzz_1e21_V_per_m2": 2.3, "asymmetry": 0.76, "Vzz_axis": "along b", "isotope": "27Al", "quadrupole_coupling_size_MHz": 8.14, "highest_NQR_line_MHz": 2.24}, "Al2": {"Vzz_1e21_V_per_m2": 1.58, "asymmetry": 0.93, "Vzz_axis": "at 78° to its shortest bond (to Pd)", "isotope": "27Al", "quadrupole_coupling_size_MHz": 5.61, "highest_NQR_line_MHz": 1.5}, "Al3": {"Vzz_1e21_V_per_m2": 1.97, "asymmetry": 0.65, "Vzz_axis": "at 73° to its shortest bond (to Pd)", "isotope": "27Al", "quadrupole_coupling_size_MHz": 6.98, "highest_NQR_line_MHz": 1.96}, "Al4": {"Vzz_1e21_V_per_m2": 3.95, "asymmetry": 0.14, "Vzz_axis": "along c", "isotope": "27Al", "quadrupole_coupling_size_MHz": 14.0, "highest_NQR_line_MHz": 4.18}}}, "ground_state": {"method": "r²SCAN", "program": "our DFT code", "energy_above_hull_meV_per_atom": 103, "magnetic_order": "none"}, "notes_on_the_results": {"notes": ["By Löwdin's projections, Al1's p orbital along the axis of Vzz holds 0.63 electrons, and the two across it 0.75 each on average; Al3's p orbital along the axis of Vzz holds 0.73 electrons, and the two across it 0.75 each on average; Al4's p orbital along the axis of Vzz holds 0.63 electrons, and the two across it 0.79 each on average. These counts move charge from anions to cations, so they compare only between sites with like neighbours, and to about 0.03 electron. In our tests an imbalance of under 0.2 electron followed the gradient poorly.", "The gradient at Pd1 and Pd2 is what is left of large parts that cancel. In our repeats of gradients over 0.3 × 10²¹ V/m² that passed our other checks, our DFT code's and VASP's sizes differed by over a quarter at 3 of 36 sites of Pd and 12 of 55 of Pt.", "At Ba1, Ba2, Pd1 and Pd2, a coarser mesh of k-points may change the gradient by up to a quarter, or by 0.04 × 10²¹ V/m² where it is small.", "Where the asymmetry is near 1, Vzz's sign and axis say little.", "The remaining notes are on the crystal's structure and ground state.", "The crystal's relaxation moved far from the starting structure."]}, "run_times": {"this_property": ["Our DFT code, r²SCAN single point with electric field gradients, 2 runs (14 atoms): 16 s (288 k-points) and 25 s (648 k-points) on 16 vCPUs (AMD EPYC).", "Our DFT code, r²SCAN single point (14 atoms, 288 k-points): 17 s on 16 vCPUs (AMD EPYC).", "Together these used 15 vCPU-minutes."]}}